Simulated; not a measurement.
{"formula": "Pb3SeS2", "space_group": "C2/c", "property": "Bader charges", "method": {"name": "r²SCAN+rVV10, with Bader's analysis of the density", "program": "our DFT code", "known_error": "In our tests on over 100 crystals, our DFT code's and VASP's mean charges of an element differed by 0.01 e in the median, and by about 0.3 e at most, in perchlorates, where our DFT code's match a calculation with all the electrons."}, "notes": ["A Bader charge is not an oxidation state: in a salt it's usually smaller, and in an alloy it also counts how the atoms share the space.", "Our own script averages the atoms' charges, and gives any maximum of the density on a bond between two like atoms of a non-metal or metalloid to those atoms.", "The values leave out spin–orbit coupling.", "The remaining notes are on the crystal's structure and ground state.", "The ground state's two gaps alone don't show whether spin–orbit coupling has inverted the bands.", "Without spin–orbit coupling, the gap in r²SCAN+rVV10 of a compound of Pb, Bi or Po can be far wider than the real one, as it is in PbTe and Bi₂Te₃.", "With spin–orbit coupling a gap in r²SCAN+rVV10 is usually too narrow, unless the bands are inverted, so it needn't be nearer the real one than the gap without."], "structure": {"cell": {"a": 7.354, "b": 12.762, "c": 7.359, "beta": 109.51}, "sites": [["Pb", "4c", 0.25, 0.25, 0], ["Pb", "8f", 0.2411, 0.0866, 0.5015], ["Se", "4e", 0, 0.5805, 0.25], ["S", "4e", 0, 0.2538, 0.25], ["S", "4e", 0, 0.9154, 0.25]], "relaxed_in": "r²SCAN+rVV10", "starting_structure": "a calculated one from the Alexandria database"}, "values": {"mean_charges_e": {"Pb": 1.02, "Se": -0.95, "S": -1.05}, "mean_basin_volumes_Å3": {"Pb": 24.8, "Se": 31.4, "S": 28.5}}, "ground_state": {"method": "r²SCAN+rVV10", "program": "our DFT code", "energy_above_hull_meV_per_atom": 6, "magnetic_order": "none"}, "run_times": {"this_property": ["Our DFT code, r²SCAN+rVV10 single point with Bader charges (12 atoms, 5×5×5 k-mesh): 15 s on 16 vCPUs (Intel Xeon)."]}}